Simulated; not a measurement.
{"formula": "Sr11Sb10", "space_group": "I4/mmm", "property": "plasma frequency and Fermi velocity", "method": {"name": "r²SCAN+rVV10", "program": "The DFT code and BoltzTraP2 26.3.1", "known_error": "In our tests on 28 metals, its plasma frequencies missed the measured ones by 13% in the median and were mostly too high, most of all in the magnets Fe and FeSn, at 1.7 and 2.6 times the measured."}, "notes": ["BoltzTraP2 interpolated the bands from 834 irreducible k-points. The sums over the Fermi surface are at 300 K, without spin–orbit coupling. The plasma frequency is Drude's, unscreened. All electrons are taken to have one mean free path λ, which isn't calculated. Correlations that make electrons heavier are left out.", "These are the figures of the magnetic order that is given, and can change much with that order.", "The remaining notes are on the crystal's structure and ground state.", "A real form can lie above another if it is made at high pressure or temperature. DFT can also misrank two forms, as r²SCAN puts rutile above anatase, and hcp Co above bcc."], "caution": "The crystal's structure or ground state is in some doubt; see the notes after the results.", "values": {"plasma_frequency_eV": 1.29, "rms_fermi_velocity_1e5_m_per_s": 2.8, "resistivity_times_mean_free_path_1e-16_ohm_m2": 100, "lowest_plasma_frequency_eV": 1.26, "highest_plasma_frequency_eV": 1.35, "resistivity_times_mean_free_path_along_best_axis_1e-16_ohm_m2": 93.8, "resistivity_times_mean_free_path_along_worst_axis_1e-16_ohm_m2": 116, "spin_polarisation_of_current_percent": 31}, "structure": {"cell": {"a": 12.534, "c": 18.165}, "sites": [["Sr", "4e", 0, 0, 0.3379], ["Sr", "8h", 0.1681, 0.1681, 0], ["Sr", "16n", 0, 0.2518, 0.1886], ["Sr", "16n", 0, 0.3354, 0.3961], ["Sb", "4d", 0, 0.5, 0.25], ["Sb", "4e", 0, 0, 0.1248], ["Sb", "8h", 0.3818, 0.3818, 0], ["Sb", "8i", 0.3512, 0, 0], ["Sb", "16m", 0.2092, 0.2092, 0.3205]], "relaxed_in": "r²SCAN+rVV10", "starting_structure": "a measured one from the Crystallography Open Database"}, "ground_state": {"method": "r²SCAN+rVV10", "program": "dft", "energy_above_hull_meV_per_atom": 14, "magnetic_order": "ferromagnetic", "kind_of_order_is_decided_in_this_method": false}, "notes_on_the_results": {"notes": ["The plasma frequency is 1.26 eV in the ab plane and 1.35 along c, with a root mean square of 1.29.", "The resistivity times λ is 93.8 × 10⁻¹⁶ Ω m² in the ab plane and 116 along c, with a harmonic mean of 100.", "The mean plasma frequency is 1.05 eV for the majority spin and 0.76 eV for the minority spin, which add in squares. In these sums the two spins have 0.18 and 0.10 states per eV and atom, with root-mean-square velocities of 2.83 and 2.75 × 10⁵ m/s. With one relaxation time, the current's spin polarisation is 31%, in favour of the majority spin.", "The remaining notes are on the crystal's structure and ground state.", "Another structure of this formula, one built by analogy with a form of Ba₁₁Sb₁₀, in space group Immm, lies 13 meV per atom below the crystal.", "The magnetic order is undecided, since a rougher run with opposed spins, which are slight within the atomic spheres, ended near or below parallel spins and wasn't followed up. DFT often gives a metal weak moments that the real one lacks, so this one's may not be real."]}, "run_times": {"this_property": ["r²SCAN+rVV10 single point with band energies, 13 runs (42 atoms, 75 k-points, spin-polarised): from 94 s (bands at 12 k-points) to 17 min (bands at 278 k-points) on 16 vCPUs (AMD EPYC), summing to 2.1 h.", "BoltzTraP2, band interpolation and Boltzmann transport, 6 runs (42 atoms, 11 bands): from 2 s (22 irreducible k-points) to 12 s (834 irreducible k-points) on 4 vCPUs (AMD EPYC), summing to 30 s.", "Together these used 33 vCPU-hours."]}}